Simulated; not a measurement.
{"film": "amorphous In–Ga–Zn oxide (In:Ga:Zn = 2:1:1)", "defect": "one F in place of an O", "series": "F atoms in place of O in amorphous In–Ga–Zn oxide (In:Ga:Zn = 2:1:1), from site to site", "method": "Plane-wave PAW DFT in our DFT code, at the one k-point (¼, ¼, ¼) and at the film's own fixed lattice. r²SCAN found the structures, with the middle of a smooth cutoff at 330 eV in the searches and then at 540 eV. HSE06, DD-PBE0 and HISS are single points at those structures, at 510 eV. DD-PBE0 has 1/ε∞ = 0.267 of exact exchange, by the film's calculated ε∞, and HISS is a double range-separated hybrid. An even number of electrons was relaxed without spin, and then tested for a lower magnetic state in r²SCAN, but not in the hybrids. \"HSE06, relaxed\" is no single point, but has each structure converged again in HSE06. At each charge DFT relaxed starting structures about the site. Where a first round of those gave a form of the wanted sort, with an even number of electrons, a learned potential proposed more. The lowest form of that sort was taken, which needn't be the lowest in the cell. Where hops were searched, it then settled, step by step, into any lower minimum that it reaches with its charge kept, either over less than 0.2 eV or, if that minimum is no hop away, by a way no higher than its lowest hop. The film wasn't annealed about it. At +1 it's the ion F⁻ at the chosen O's site, or within 2.5 Å of it. At −1, r²SCAN searched for a form that traps two further electrons on metals, of which one lies within 4.2 Å of that site or of the ion. Where there is none, or the level (+1/−1) lies over the conduction edge, it's a shallow donor as far as this search shows, and any such trap is at most metastable. Its starts had the ion at or beside its site, so that form and level are for an ion that has had no time to diffuse away. Parting into a neutral vacancy and a distant ion is often lower, and is estimated apart, where both were calculated. That adds the vacancy's formation energy to that of the added ion that is its cell's lowest in r²SCAN, with no interaction or barrier. Charge 0 wasn't searched, since all three traps of one electron that we tested gave it to the band in a larger cell. A formation energy has the Fermi level at the same method's conduction edge, counts F from ½F₂ and O from ½O₂ at rest, and has Kumagai and Oba's correction for a charge's images. A level (q/q′) is the Fermi level at which those charges' lowest forms tie. Unless they say otherwise, levels are counted from the same method's conduction edge in the perfect cell, with its atoms at rest, so a positive one is in the band. The valence edge is that cell's highest filled level, and a level under it means that the holes would rather be in the band. Two charges' forms may lie at different places, and what is calculated from both then includes the energy of that move. The edges are from a 2×2×2 mesh through Γ. Electrons that spread over more than a quarter of the atoms are the band's, and give no value. Atoms' charges and spins, lengths and harmonic wavenumbers are r²SCAN's, the last with all but the defect's own atoms held. A free energy adds the ideal gases, those atoms' modes and an O₂'s spin states, less the chosen O's three modes for each O of the film that those atoms include or replace, and no other change in the film's vibrations or edges. To see whether the glass itself had relaxed, each of r²SCAN's forms was undone and relaxed, which can miss a gain. A form one hop away wasn't, and may include one. It's the end of a hop that was recorded, and others may end lower. In, Ga and Zn count as bonded to O, F or N within 2.65, 2.35 and 2.5 Å, and to Cl within 0.35 more. Two anions are bonded within 2.1 Å, or 2.3 with Cl. A metal's count of O leaves out an added O₂. Its bond to O is broken or made if it passes that length by 0.15 Å on both sides. Coordinates are in Å from the middle of the defect's anions, or from the O that has most of a lone hole, as are a form's distances to the chosen site and to other forms. The film's change leaves out any atom that is added or taken out, with its bonds.", "film's_making": "The film is modelled by 8 cubic, periodic and stoichiometric cells of 171 atoms, with no surface and no hydrogen of their own. A learned potential cooled each from a melt, at 10 K/ps from 1,900 to 700 K, at no pressure. r²SCAN relaxed the cells to zero pressure, though a cube keeps a shear stress of about 1 GPa, and aged them: it put a vacancy (neutral, and +2) or a proton at each O, or a hydride beside each metal atom, relaxed, undid that and relaxed again, and kept any form that was over 0.04 eV lower with no O–O or metal–metal bond. A wider search can still find lower ones. A sputtered or ALD film isn't made so, and its structure may differ.", "known_errors": "At 30 sites of ten such defects in three compositions, r²SCAN's search was repeated with up to twice the starts and other random shakes. Of their 55 forms, 51 kept their energy within 0.05 eV. The other four differed by 0.3 to 0.5 eV (20 to 35% of r²SCAN's mean gap), two each way, so a search can miss a lower form. The two that fell were among the five traps beside F or Cl, so the level (+1/−1) may well be too high, there by 0.15 eV. In cells four times as large, relaxed again in r²SCAN at the lower cutoff and with no new search, 55 formation energies moved by 0.13 eV, and 39 levels by 0.12 (root mean squares; both about 9% of that gap). Those of charged added O, of two holes and of two trapped electrons moved by up to 0.5. At the same structures, 16 r²SCAN levels differed in VASP by 0.04 eV, and 47 formation energies by 0.08 (root mean squares; 3 and 6% of that gap). From each method's conduction edge, 27 two-electron levels of added O, and of N, F or Cl in an O's place, lay on average 0.60 eV higher in r²SCAN than in the RPA with G₀W₀'s edge, and 0.42 higher in HSE06 (20 and 14% of G₀W₀'s gap). DD-PBE0's and HISS's differed from the RPA's by 2 and 4% of it (root mean squares).", "lab_check": "No energy or level of this defect in an amorphous film was compared with a measurement, so those and their trends with composition are unchecked. In crystals, the enthalpies of making ZnF₂ and GaF₃ from their metals' oxides and F₂, with O₂ given off, were compared with measured ones, at 298 K and with r²SCAN's harmonic modes. HSE06's were 2.5% off (0.05 eV for each F; a root mean square), within our bar of 0.2 eV, r²SCAN's and DD-PBE0's 3%, and HISS's 6%. In crystalline In₂O₃ and ZnO, r²SCAN's search found no form that traps further electrons. That agrees with measured films of In₂O₃ and (Mg,Zn)O, in which F is a shallow donor, though most of their F gives no carrier. HSE06's gap of amorphous InGaZnO₄ is 21% under measured ones, and DD-PBE0's and HISS's are 8 to 9% over.", "cell": {"atoms": "In36 Ga18 Zn18 O99", "side_Å": 13.07, "film's_density_g/cm³": 6.1}, "site": "cell 1, site 106 (In4), an O that was chosen at random, apart from its cell's others", "that_O_in_the_perfect_film": {"its_metals_(and_how_many_O_each_has)": "In at 2.10 Å (5 O), In at 2.17 Å (6 O), In at 2.19 Å (6 O), In at 2.38 Å (5 O)", "Bader_charge_e": -1.3, "electron's_potential_energy_over_the_mean_at_O_eV": -0.39, "atoms_within_3.5_Å_of_it_xyz": "O 0.00 0.00 0.00; In 0.36 2.07 0.07; In -2.07 -0.66 0.12; In 0.93 -1.62 1.14; In 1.05 -0.33 -2.11; O 2.06 -1.65 -0.92; O -1.20 -2.02 1.69; O -1.53 -2.21 -1.22; O 1.79 1.65 -1.70; O -2.74 0.52 -1.59; O -0.96 2.79 -1.34; O -0.67 2.63 1.81; O -0.64 -0.31 -3.35"}, "cell's_gap_eV": {"r²SCAN": 1.39, "HSE06": 2.46, "DD-PBE0": 3.31, "HISS": 3.38, "HSE06, relaxed": 2.52}, "calculated_static_permittivity_in_the_correction": 13.8, "charges": [{"charge": "+1", "starting_structures": "23", "it_is": "a fluoride ion", "its_anions": [{"atom": "F", "its_metals_(and_how_many_O_each_has)": "In at 2.22 Å (5 O), In at 2.29 Å (5 O), In at 2.35 Å (5 O)", "Bader_charge_e": -0.81}], "from_the_chosen_site_Å": 0.3, "film's_change": {"furthest_move": "In by 0.24 Å"}, "atoms_within_3.5_Å_xyz": "F 0.00 0.00 0.00; In 0.44 2.16 -0.26; In -2.11 -0.87 -0.10; In 1.05 -1.84 1.01; O -1.10 -2.14 1.41; O 2.00 -1.71 -1.07; In 1.30 -0.49 -2.53; O -0.59 2.51 1.53; O 1.81 1.50 -1.92; O -1.44 -2.34 -1.44; O -2.64 0.36 -1.80; O -0.97 2.65 -1.63; O 0.63 -1.06 3.19", "its_own_atoms'_wavenumbers_cm⁻¹": [340, 238, 166], "formation_energy_eV": {"r²SCAN": -0.92, "HSE06": -0.67, "DD-PBE0": -0.3, "HISS": -0.26, "HSE06, relaxed": -0.63}, "of_which_the_images'_correction_in_r²SCAN_eV": 0.1, "to_add_for_a_free_energy_eV": {"against": "1 bar of F₂ and 0.2 bar of O₂", "100 °C": -0.07, "250 °C": -0.1, "400 °C": -0.14}}, {"charge": "−1", "starting_structures": "44, of which 32 shared their charge with a band, or had no bond to hold it", "it_is": "a fluoride ion, with two electrons trapped near it", "its_anions": [{"atom": "F", "its_metals_(and_how_many_O_each_has)": "In at 2.11 Å (4 O), In at 2.31 Å (4 O), In at 2.50 Å (4 O)", "Bader_charge_e": -0.8}], "trapped_electrons": {"of_the_highest_filled_level": "In with 4 O has 21% (and gains 0.66 e), In with 4 O has 15% (and gains 0.39 e)", "closest_of_those_metals": "In–In at 2.91 Å, against 3.65 in the perfect film"}, "from_the_chosen_site_Å": 2.0, "film's_change": {"furthest_move": "O by 0.99 Å", "move_over_0.5_Å": "2 O and 1 In", "bonds_broken": "2 In–O", "bonds_made": "1 In–O and 1 Zn–O"}, "atoms_within_3.5_Å_xyz": "F 0.00 0.00 0.00; In -0.18 -2.10 -0.02; In -1.18 1.57 -1.22; In 1.98 -0.29 1.50; O -0.88 -0.96 2.37; O 2.57 0.53 -0.95; O 1.97 -1.97 0.22; O 0.59 -1.77 -2.12; O 1.01 1.32 2.29; O 0.57 2.70 -0.72; Ga 2.45 -1.21 -1.62; O -2.35 -2.15 0.27; O -2.06 2.57 0.46; Ga 1.89 2.02 -1.94; O 0.37 1.39 -3.06; In 0.91 3.05 1.27", "its_own_atoms'_wavenumbers_cm⁻¹": [379, 218, 207], "trapped_electrons'_Kohn–Sham_level_from_the_conduction_edge_eV": {"r²SCAN": -0.46, "HSE06": -1.05, "DD-PBE0": -1.82, "HISS": -1.56, "HSE06, relaxed": -1.15}, "formation_energy_eV": {"r²SCAN": 0.81, "HSE06": 0.69, "DD-PBE0": 0.35, "HISS": 0.62, "HSE06, relaxed": 0.64}, "of_which_the_images'_correction_in_r²SCAN_eV": 0.06, "to_add_for_a_free_energy_eV": {"against": "1 bar of F₂ and 0.2 bar of O₂", "100 °C": -0.07}}], "between_the_charges'_forms_in_r²SCAN_Å": {"+1 and −1": 1.9}, "levels_from_the_conduction_edge_eV": {"(+1/−1)": {"r²SCAN": 0.86, "HSE06": 0.68, "DD-PBE0": 0.33, "HISS": 0.44, "HSE06, relaxed": 0.63}}, "stablest_of_these_charges_at_the_conduction_edge,_before_any_hop": {"r²SCAN": "+1", "HSE06": "+1", "DD-PBE0": "+1", "HISS": "+1", "HSE06, relaxed": "+1"}, "those_methods_agree_on_it": true, "formation_energy_of_this_site's_bare_vacancy,_before_any_settling_elsewhere,_by_charge_eV": {"+2": {"r²SCAN": 3.88, "HSE06": 4.29, "DD-PBE0": 5.1, "HISS": 5.67, "HSE06, relaxed": 4.35}, "0": {"r²SCAN": 3.81, "HSE06": 3.58, "DD-PBE0": 3.63, "HISS": 4.06, "HSE06, relaxed": 3.57}}, "energy_of_filling_it_from_½F₂,_with_electrons_at_the_conduction_edge_eV": {"from charge 0 to +1": {"r²SCAN": -4.73, "HSE06": -4.25, "DD-PBE0": -3.93, "HISS": -4.32, "HSE06, relaxed": -4.2}, "from charge +2 to +1": {"r²SCAN": -4.8, "HSE06": -4.96, "DD-PBE0": -5.4, "HISS": -5.93, "HSE06, relaxed": -4.98}}, "if_it_parts_into_that_vacancy_and_a_distant_ion": {"added_ions_compared_in_this_cell": 2, "formation_energy_of_the_lowest_at_−1_eV": {"r²SCAN": -3.2, "HSE06": -3.11, "DD-PBE0": -3.52, "HISS": -3.77, "HSE06, relaxed": -3.13}, "its_sum_with_the_neutral_vacancy's_eV": {"r²SCAN": 0.61, "HSE06": 0.47, "DD-PBE0": 0.11, "HISS": 0.28, "HSE06, relaxed": 0.44}, "that_sum_over_the_searched_form_at_−1_eV": {"r²SCAN": -0.2, "HSE06": -0.22, "DD-PBE0": -0.24, "HISS": -0.34, "HSE06, relaxed": -0.2}, "level_(+1/−1)_with_that_sum,_from_the_conduction_edge_eV": {"r²SCAN": 0.76, "HSE06": 0.57, "DD-PBE0": 0.21, "HISS": 0.27, "HSE06, relaxed": 0.53}}, "notes": ["At charge −1, in r²SCAN, the highest filled level lies within 0.55 eV of the conduction edge, so in a larger cell the band may take its electrons.", "At charge −1 the ion lies 2.0 Å from its site, so that form may be better seen as an added ion near a neutral vacancy.", "In r²SCAN, HSE06, DD-PBE0, HISS and relaxed HSE06 it's a shallow donor here, unless the ion can leave its site behind, and this form at −1 is at most metastable."], "note_on_the_runs": "A run of rough relaxations has up to four, with the time of all and the steps of the longest.", "run_times": ["rough r²SCAN relaxations of a search, in our DFT code, 22 runs (171 atoms): 177 to 2,556 s each on 4 vCPUs (AMD EPYC, Intel Xeon).", "relaxations with a learned potential, and not DFT (171 atoms): 8 s on one shared H100.", "r²SCAN relaxation and single point, in our DFT code, 2 runs (171 atoms): 209 to 550 s each on 8 vCPUs (AMD EPYC, Intel Xeon).", "single points in HSE06, DD-PBE0, HISS, with the search for lower states, in our DFT code, 2 runs (171 atoms): 43 s each on one H100.", "HSE06 relaxation and single point, in our DFT code, 2 runs (171 atoms): 25 to 27 s each on one H100.", "r²SCAN force constants by finite differences, in our DFT code, 3 runs (171 atoms): 213 to 624 s each on 8 vCPUs (AMD EPYC, Intel Xeon).", "the molecule F₂ in each method, with its modes, in our DFT code (2 atoms): 270 s on 8 vCPUs (AMD EPYC).", "the molecule O₂ in each method, in our DFT code (2 atoms): 291 s on 8 vCPUs (AMD EPYC).", "rough r²SCAN relaxations of a search, in our DFT code (171 atoms): 64 s on 8 vCPUs (AMD EPYC).", "r²SCAN relaxation and single point, in our DFT code (171 atoms): 13 s on one H200.", "single points in HSE06, DD-PBE0, HISS, with the search for lower states, in our DFT code (171 atoms): 39 s on one H200.", "HSE06 relaxation and single point, in our DFT code (171 atoms): 28 s on one H200.", "single points in r²SCAN, HSE06, DD-PBE0, HISS, with the search for lower states, in our DFT code (171 atoms): 138 s on one H200.", "single points in HSE06, with the search for lower states, in our DFT code (171 atoms): 36 s on one H200."]}